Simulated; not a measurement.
{"material": "amorphous Sn₇₃Al₂₇ oxide", "nominal_atomic_percent": {"Al": 9.42, "O": 65.1, "Sn": 25.48}, "how_its_cells_were_made": "The learned potential PET-MAD-S 1.6 cooled 6 melts of about 102 atoms (starting temperature 3400 to 3900 K) at 75 to 86 K/ps, with its pressure corrected to DFT's, to 45% of their starting temperature, and then to 300 K in a few ps. VASP, in r²SCAN+rVV10 without spin, then relaxed each glass's atoms and volume at 0 K. Springs kept the hot anions from pairing. So fast a quench leaves more disorder than a real glass has, and the composition may really crystallise or unmix.", "cell": "Number 5 of 6. One cell's values scatter about the glass's.", "atoms_in_the_cell": {"Al": 10, "O": 65, "Sn": 25}, "structure": {"method": "A learned potential's quench, last relaxed in r²SCAN+rVV10 by our DFT code.", "cubic_cell_side_angstrom": 10.52, "positions_angstrom": {"Al": [[6.71, 0.94, 0.61], [3.9, 2.89, 10.45], [9.77, 0.92, 0.41], [1.36, 7.84, 3.36], [5.02, 9.81, 6.07], [1.41, 6.3, 9.23], [9.17, 6.97, 3.22], [10.21, 10.33, 8.02], [3.9, 7.39, 8.4], [0.9, 8.17, 6.66]], "O": [[10.33, 6.45, 6.46], [4.86, 6.76, 4.24], [7.83, 7.55, 7.45], [2.19, 2.86, 0.51], [9.86, 9.15, 6.6], [3.61, 10.26, 4.82], [0.06, 1.46, 1.95], [7.17, 5.22, 6.17], [3.05, 4.28, 2.69], [6.65, 9.81, 7.1], [0.45, 3.36, 4.45], [3.09, 6.74, 9.96], [9.54, 9.89, 1.25], [3.68, 9.0, 9.26], [10.17, 8.46, 3.51], [5.62, 7.14, 9.05], [4.08, 5.79, 7.42], [1.77, 4.51, 8.39], [9.33, 3.83, 7.07], [7.48, 7.77, 0.08], [1.68, 9.59, 2.71], [1.27, 5.34, 0.33], [2.43, 7.3, 2.01], [4.14, 0.39, 7.25], [6.25, 4.17, 3.59], [1.96, 7.25, 7.76], [4.81, 4.13, 5.63], [9.95, 6.28, 9.21], [3.33, 2.36, 8.81], [2.33, 5.16, 5.5], [4.97, 1.42, 2.74], [8.19, 1.46, 10.25], [0.51, 6.24, 3.43], [4.32, 9.03, 1.87], [9.13, 1.17, 7.39], [4.56, 4.48, 0.02], [5.23, 1.79, 0.02], [1.09, 2.12, 7.17], [8.27, 7.36, 4.9], [6.82, 10.12, 1.86], [0.33, 0.85, 9.52], [6.19, 9.51, 4.67], [3.06, 2.47, 5.69], [0.95, 8.19, 10.12], [4.39, 8.25, 6.76], [9.6, 6.81, 1.43], [10.03, 3.91, 2.0], [7.51, 1.9, 2.16], [9.94, 3.35, 9.77], [1.89, 7.9, 5.11], [2.99, 0.21, 0.52], [7.61, 4.81, 8.96], [8.71, 5.27, 3.85], [7.34, 7.15, 2.73], [7.75, 4.7, 0.97], [1.41, 9.88, 7.39], [6.6, 2.55, 7.76], [8.3, 2.68, 4.76], [8.57, 0.02, 4.32], [9.0, 9.44, 9.1], [0.57, 0.7, 4.93], [6.1, 10.15, 9.87], [5.2, 6.51, 1.27], [2.55, 1.84, 3.28], [5.78, 1.72, 5.07]], "Sn": [[4.27, 0.37, 9.26], [2.34, 0.66, 6.16], [1.25, 2.67, 9.14], [3.43, 0.11, 2.74], [6.14, 8.26, 1.68], [9.99, 2.18, 5.83], [2.68, 8.7, 0.47], [6.97, 8.71, 8.79], [8.34, 2.72, 8.63], [10.31, 10.39, 3.2], [6.76, 0.66, 3.63], [6.3, 5.65, 10.3], [8.09, 3.68, 2.79], [3.54, 6.8, 5.69], [3.19, 4.02, 7.0], [6.67, 3.29, 5.94], [3.23, 5.66, 1.17], [6.71, 6.09, 4.38], [4.26, 2.94, 4.02], [8.03, 9.06, 5.79], [9.76, 5.08, 0.4], [0.37, 5.23, 5.04], [8.69, 5.8, 7.49], [9.56, 8.26, 0.09], [1.29, 3.07, 2.39]]}}, "density": {"method": "The volume that VASP's r²SCAN+rVV10 gave after the learned potential's quench.", "known_error": "It was 4% from the measured density (root mean square) in 45 oxide glasses and dense films.", "g_per_cm3": 6.1}, "thermal_conductivity": {"method": "Calculated by the harmonic theory of Allen and Feldman, in r²SCAN+rVV10 without spin, by our plane-wave PAW DFT code. That relaxed the cell's atoms again at its volume, to 0.003 eV/Å, and found its force constants by perturbation theory, at 500 eV and Γ. They were interpolated to 4×4×4 wavevectors, with the long-ranged forces of the Born charges. A mode's diffusivity sums its couplings to the others by the heat flux, and we gave that sum's delta function a Gaussian's standard deviation of 1.2 meV, which is four spacings of the lower half of the modes. The modes have Bose–Einstein statistics, and the structure is frozen at every temperature. Anharmonicity, the long free paths of sound waves, any electrons' heat and a film's interfaces are left out.", "known_error": "It usually reads low, and it failed its check on films. For about 55 bulk oxide glasses at room temperature, it gave a median 0.8 of the measured value, and 0.65 to 1.1 for eight in ten. About a quarter of those were measured as diffusivities, which we multiplied by our own heat capacities. For 19 oxide and nitride films the median was 0.8 too, but that range was 0.5 to 1.6, and it predicted the changes between one laboratory's films no better than assuming none. In–Zn and In–Ga–Zn oxides read 0.45 to 0.75, and no oxide of Hf or Zr could be checked. Other temperatures are nearly unchecked, and the cold values can be much lower still, as Si₃N₄'s was at 100 K.", "at_300_k_w_per_m_k": 0.896, "along_x_y_and_z_at_300_k_w_per_m_k": [0.925, 0.897, 0.865], "by_temperature_w_per_m_k": {"100 K": 0.414, "150 K": 0.592, "200 K": 0.727, "250 K": 0.825, "300 K": 0.896, "400 K": 0.984, "500 K": 1.03, "600 K": 1.06}}, "dielectric_response": {"method": "Perturbation theory in r²SCAN+rVV10 by our DFT code, on a shifted 2×2×2 mesh, with the ions' part from the harmonic modes at Γ. One soft mode can dominate that part in a cell.", "known_error": "These weren't themselves checked against measurements. In 356 oxide cells both constants were a median 2% above those of a method in VASP, whose static constant erred by about 25% against measured oxides. That one was 1.6 to 1.8 times too high for five of nine films with much La or Zr, and only 0.4 to 0.6 of the four highest measured constants, those of Nb₂O₅, SrTa₂O₆, LaLuO₃ and a bismuth borate.", "electronic_dielectric_constant": 4.07, "static_dielectric_constant": 14.9, "mean_born_charges_e": {"Al": 3.08, "O": -2.05, "Sn": 4.11}}, "run_times": ["r²SCAN+rVV10 relaxation, perturbation theory with a field and Allen–Feldman sums in our DFT code (100 atoms): 510 s on 16 vCPUs (AMD EPYC)."]}